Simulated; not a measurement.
{"formula": "HfAuIn", "space_group": "I4/mmm", "property": "band gap", "method": {"name": "HSE06, without phonons or spin–orbit coupling", "program": "dft", "known_error": "In our tests HSE06 closed several narrow gaps, of up to 0.3 eV, and an optical one of 0.75 eV. A zero can also be false where the real crystal has a lower symmetry."}, "values": {"band_gap_eV": 0.0, "band_gap_with_spin_orbit_eV": null}, "structure": {"cell": {"a": 3.399, "c": 22.591}, "sites": [["Hf", "4e", 0, 0, 0.2079], ["Au", "4e", 0, 0, 0.3618], ["In", "4e", 0, 0, 0.0621]], "relaxed_in": "r²SCAN", "starting_structure": "a calculated one from the Alexandria database"}, "ground_state": {"method": "r²SCAN", "program": "dft", "energy_above_hull_meV_per_atom": 105, "band_gap_eV": 0.0, "band_gap_with_spin_orbit_eV": 0.0, "magnetic_order": "none"}, "notes_on_the_results": {"notes": ["HSE06 with spin–orbit coupling wasn't run, since so plain a metal would have no gap with it either.", "The remaining notes are on the crystal's structure and ground state.", "The crystal lies 105 meV per atom above another structure of this formula, one built by analogy with a form of ZrAuIn, in space group F-43m."]}, "run_times": {"this_property": ["HSE06 single point with band energies (6 atoms, 144 k-points, bands at 6 k-points): 12 s on 16 vCPUs (AMD EPYC)."]}}